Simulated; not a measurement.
{"formula": "KNa2CuF8", "space_group": "P-1", "property": "refractive index and optical absorption", "method": {"name": "r²SCAN by independent particles, moved to HSE06's gap, without excitons, local fields, phonons or spin–orbit coupling", "program": "dft", "known_error": "We have no test on magnets, and in our tests on 54 other crystals with direct gaps over 1.2 eV, it missed the refractive index measured below the gap by 3% on average."}, "notes": ["HSE06 can hold up moments and open a false gap in a compound of more than divalent copper that is really a metal.", "The onsets share the error of HSE06's gap. In our tests on 44 magnetic insulators of 3d metals, HSE06 missed the measured gap, mostly an edge of absorption, by 0.7 eV on average, and was usually too wide.", "The remaining notes are on the crystal's structure and ground state.", "r²SCAN can choose the wrong magnetic order, or give one to a crystal that really has none."], "caution": "Some of these results are doubtful; see the notes after them.", "values": {"refractive_index_at_long_wavelengths": 1.8, "electronic_permittivity": 3.27, "refractive_index_at_589_nm": 1.29, "refractive_index_at_589_nm_by_polarisation": {"along b": 0.14, "perpendicular to the ab plane": 1.78, "at 9° from a": 1.93}, "birefringence_at_long_wavelengths": 0.344, "birefringence_at_589_nm": 1.788, "abbe_number": null, "onset_of_direct_absorption_at_1_per_μm_eV": 1.99, "onset_above_band_gap_eV": 0.01, "onset_of_direct_absorption_at_10_per_μm_eV": 1.99, "direct_absorption_at_589_nm_per_μm": null, "efficiency_of_an_ideal_solar_cell_0.5_μm_thick_by_direct_absorption_percent": 18.7}, "structure": {"cell": {"a": 4.602, "b": 5.182, "c": 7.021, "alpha": 87.85, "beta": 70.61, "gamma": 82.38}, "sites": [["K", "1a", 0, 0, 0], ["Na", "2i", 0.3625, 0.4687, 0.3079], ["Cu", "1b", 0, 0, 0.5], ["F", "2i", 0.124, 0.2424, 0.613], ["F", "2i", 0.2132, 0.7284, 0.6087], ["F", "2i", 0.2866, 0.4923, 1.0006], ["F", "2i", 0.3322, 0.0053, 0.2721]], "relaxed_in": "r²SCAN", "starting_structure": "a calculated one from the Alexandria database"}, "ground_state": {"method": "r²SCAN", "program": "dft", "energy_above_hull_meV_per_atom": 46, "magnetic_order": "antiferromagnetic", "kind_of_order_is_decided_in_this_method": false}, "notes_on_the_results": {"notes": ["Every transition is moved up by 1.43 eV, which makes the least direct gap 1.99 eV, as in HSE06. That is also its band gap, to within 0.02 eV.", "The transition across r²SCAN's least direct gap is weak: its Kane energy 2|p|²/m is 0.05 eV, as a mean over polarisations. No transition at that point up to 3.0 eV higher has a mean Kane energy of 1 eV. But absorption is strong just above that gap, so the transition across the least direct gap doesn't describe the edge.", "Some polarisation reaches 1 per μm at 1.99 eV, and at 2.60 eV all of them do, a spread of 0.61 eV. The first polarisation lies at 4° from b and the last at 33° from c, 64° apart. In between, the strongest absorption falls back to 0.00 per μm, at 2.18 eV.", "Up to 9 eV, the mean ε₂, smoothed by 0.1 eV, has 5 peaks, of which the lowest in energy and the most prominent are 3.3 at 2.0 eV, 4.8 at 4.1 eV, 3.6 at 5.4 eV and 3.5 at 6.0 eV.", "Light of 589 nm lies above the direct gap, so the index there is the real part of a complex one, which we haven't tested and which can change fast with the wavelength. The mean index doesn't rise from 656 nm to 486, where it is 2.29 and 1.86, so it has no Abbe number.", "The mean indices, the absorption, its onsets and the efficiency are from n and k averaged over the three principal polarisations, whose permittivities are the eigenvalues of the complex tensor. The electronic permittivity is the mean of those eigenvalues in the static limit, and so needn't be the mean index squared. At 589 nm the three polarisations have indices of 0.14, 1.78 and 1.93, and coefficients 4πk/λ of 57, 0.08 and 0.02 per μm. The onsets that are given for single polarisations are for linear ones, which needn't be these. Where the polarisations differ much, a real film or powder can be far from their mean, depending on its grains' size and orientation. For the first polarisation, ε₁ is negative, and a flat face would reflect 93% of the light, so the coefficient says how fast light dies away inside the crystal, and not how much of a beam is absorbed. No mean absorption is given at that wavelength, since at least one polarisation both absorbs and has a negative ε₁, with a reflectance of over 90%, so its coefficient is no fair measure of its absorption. Strong transitions at lower photon energies push at least one polarisation's ε₁ near or below zero there. Local fields and those transitions' lifetimes would move and weaken that resonance, so the values at this wavelength are only rough.", "Sunlight (AM1.5G) offers 15.0 mA/cm² above the band gap of 1.98 eV, of which a film 500 nm thick on a mirror, with no reflection at its front, absorbs 12.1. With only the radiative loss of a perfect absorber with that gap, a film's efficiency would be 18.7%. That is as uncertain as the absorption near the edge.", "At photon energies where a polarisation has a negative ε₁ and an ε₂ under 0.05, it reflects light and hardly absorbs it, so its k counts as zero in the absorption, the onsets and the efficiency. That holds for a uniform film, and for these smeared lines, which have no far tails. Lines with tails could absorb much of that light, and so could a film of very fine grains, unless all three ε₁ are negative. Counting that k would raise the efficiency from 18.7 to 20.7%.", "The shift exceeds the gap that it corrects, so the strength of the absorption near the edge is uncertain. Where that absorption is strong, the index is uncertain too, even at long wavelengths. In a magnet one shift for all transitions is crude, and those within an ion's own shell, which colour many such crystals, are missing.", "The remaining notes are on the crystal's structure and ground state.", "Without a U, the gap in r²SCAN of a compound with moments on an open d shell can be several times too narrow."]}, "run_times": {"this_property": ["HSE06 single point with band energies (24 atoms, 24 k-points, bands at 5 k-points, spin-polarised): 93 s on 16 vCPUs (Intel Xeon).", "r²SCAN single point with independent-particle optics (24 atoms, 140 k-points, 171 bands, k·p interpolation between the k-points, spin-polarised): 1.7 min on 16 vCPUs (Intel Xeon).", "r²SCAN single point with independent-particle optics (24 atoms, 140 k-points, 1 k-point for the optics, 31 empty bands, spin-polarised): 1.7 min on 16 vCPUs (Intel Xeon).", "Together these used 79 vCPU-minutes."]}}